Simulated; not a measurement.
{"formula": "Tl2Np2HfS6", "space_group": "C2/m", "property": "band gap", "method": {"name": "HSE06, without phonons or spin–orbit coupling", "program": "dft", "known_error": "We have no test on such magnets, and in our tests on four magnetic dioxides of actinides HSE06 missed the measured gap by 0.3 eV on average."}, "notes": ["Whether the gap is direct is judged in the zone of the magnetic cell, which is twice as large as the crystal's primitive cell and folds its bands.", "HSE06 with spin–orbit coupling isn't set up here for magnets.", "Spin–orbit coupling, which is left out, splits a partly filled f shell, and may change this gap markedly.", "The remaining notes are on the crystal's structure and ground state.", "A partly filled 5f shell has several states in r²SCAN, and a calculation can end in one that is up to 0.1 eV per atom above the lowest, with another gap and another ranking of the magnetic orders.", "The ground state's moments on neptunium are the spins alone, without the orbital moments that spin–orbit coupling brings. The real moments on neptunium, and their order, may be quite different, or they may vanish.", "r²SCAN puts the filled 5f levels of neptunium too high and the empty ones too low, so the real gap may be much wider than r²SCAN's.", "r²SCAN+rVV10 can choose the wrong magnetic order, or give one to a crystal that really has none."], "structure": {"cell": {"a": 6.901, "b": 11.837, "c": 7.758, "beta": 107.58}, "sites": [["Tl", "4g", 0, 0.1713, 0], ["Np", "4h", 0, 0.3339, 0.5], ["Hf", "2c", 0, 0, 0.5], ["S", "4i", 0.2377, 0, 0.3008], ["S", "8j", 0.2219, 0.1545, 0.6957]], "relaxed_in": "r²SCAN+rVV10", "starting_structure": "a calculated one from the Alexandria database"}, "values": {"band_gap_eV": 1.89, "gap_type": "indirect", "least_direct_gap_eV": 1.99, "band_gap_with_spin_orbit_eV": null}, "ground_state": {"method": "r²SCAN+rVV10", "program": "dft", "energy_above_hull_meV_per_atom": 51, "band_gap_eV": 1.04, "band_gap_with_spin_orbit_eV": 0.84, "magnetic_order": "antiferromagnetic"}, "run_times": {"this_property": ["HSE06 single point with band energies, 2 runs (22 atoms, 18 k-points, bands at 9 k-points, spin-polarised): 24 to 29 min each on 32 vCPUs (Intel Xeon).", "PBEsol+U single point, 2 runs (22 atoms, 6 k-points, spin-polarised): 37 s to 8.9 min each on 4 vCPUs (Intel Xeon).", "PBEsol+U search for the lowest filling of the orbitals (22 atoms, 6 k-points, spin-polarised, light settings): 1.7 min on 4 vCPUs (Intel Xeon).", "Together these used 29 vCPU-hours."]}}